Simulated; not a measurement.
{"formula": "GdGaO3", "space_group": "Pnma", "property": "electronic permittivity and Born charges", "method": {"name": "HSE06 perturbation theory, with the ions held, on the structure from r²SCAN, in its magnetic order", "program": "dft", "known_error": "In our tests of HSE06 on 15 magnetic insulators, beside four in which it gave no value or didn't finish, the electronic permittivity was typically 6% from the measured one, and no crystal's mean error was much over 10%, except in two compounds of Eu, whose values were 20 and 51% too high."}, "notes": ["The indices and the reflectance, at normal incidence, hold well below the gap and above the vibrations, and the polarisability is by Clausius and Mossotti's relation. A single permittivity is a mean over directions, and the single index and the reflectance follow from the mean electronic permittivity. The principal indices are listed lowest first, and the birefringence is their spread.", "Tensors have x along a and y in the plane of a and b, and a Born tensor is that of the atom at its site's listed position, with a row for each direction of the field. An element's sites are numbered in the structure's order.", "The structure's stability wasn't tested in HSE06.", "The remaining notes are on the crystal's structure and ground state.", "The gap in r²SCAN is typically 20 to 30% too narrow, by our tests.", "r²SCAN can choose the wrong magnetic order, or give one to a crystal that really has none."], "caution": "The crystal's structure or ground state is in some doubt; see the notes after the results.", "structure": {"cell": {"a": 5.539, "b": 7.613, "c": 5.322}, "sites": [["Gd", "4c", 0.0604, 0.25, 0.4845], ["Ga", "4a", 0, 0, 0], ["O", "4c", 0.4715, 0.25, 0.5965], ["O", "8d", 0.2009, 0.5502, 0.7005]], "relaxed_in": "r²SCAN", "starting_structure": "a calculated one from the Materials Project"}, "values": {"electronic_permittivity": 4.17, "refractive_index": 2.04, "principal_refractive_indices": [2.026, 2.047, 2.054], "birefringence": 0.028, "reflectance_below_the_gap": 0.117, "electronic_polarisability_Å3_per_formula_unit": 6.88, "electronic_permittivity_tensor": [[4.19, 0, 0], [0, 4.11, 0], [0, 0, 4.22]], "born_charges_e": [{"site": "Gd", "mean": 3.95, "tensor": [[3.99, 0, 0.07], [0, 3.77, 0], [0.23, 0, 4.09]]}, {"site": "Ga", "mean": 3.36, "tensor": [[3.39, -0.1, 0.11], [-0.03, 3.36, 0.06], [0.11, 0.08, 3.32]]}, {"site": "O1", "mean": -2.44, "tensor": [[-2.18, 0, -0.32], [0, -2.61, 0], [-0.35, 0, -2.53]]}, {"site": "O2", "mean": -2.43, "tensor": [[-2.6, 0.11, 0.15], [0.13, -2.26, -0.1], [0.13, -0.13, -2.44]]}]}, "ground_state": {"method": "r²SCAN", "program": "dft", "energy_above_hull_meV_per_atom": 24, "magnetic_order": "antiferromagnetic"}, "notes_on_the_results": {"notes": ["The remaining notes are on the crystal's structure and ground state.", "Learned potentials relaxed some other structures of this formula and put them higher, and DFT didn't calculate them, so one may still be lower."]}, "run_times": {"this_property": ["HSE06 single point (20 atoms, 18 k-points, spin-polarised): 87 s on 16 vCPUs (AMD EPYC).", "HSE06 DFPT permittivity and Born charges with their ground state, 2 runs (20 atoms, spin-polarised): 18 min (18 k-points) and 50 min (54 k-points) on 16 vCPUs (Intel Xeon).", "Together these used 18 vCPU-hours."]}}